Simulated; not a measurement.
{"formula": "MgSnN2", "space_group": "I-42d", "property": "band gap under pressure", "method": {"name": "r²SCAN, from cells of slightly less and more volume with the shape and atoms relaxed, at 0 K", "program": "dft", "known_error": "In our tests of r²SCAN on nine mostly stiff crystals without moments, the gap's dE/d ln V was on average 1.0 eV from the measured one and its dE/dP 7 meV per GPa, though a soft crystal's error per GPa can be many times that."}, "notes": ["The slopes leave out spin–orbit coupling, which can change them.", "The remaining notes are on the crystal's structure and ground state.", "The gap in r²SCAN is typically 20 to 30% too narrow, by our tests."], "structure": {"cell": {"a": 4.83, "c": 9.564}, "sites": [["Mg", "4a", 0, 0, 0], ["Sn", "4b", 0, 0, 0.5], ["N", "8d", 0.254, 0.25, 0.125]], "relaxed_in": "r²SCAN", "starting_structure": "a calculated one from the Open Quantum Materials Database"}, "values": {"gap_slope_with_pressure_meV_per_GPa": 30.6, "gap_slope_with_log_volume_eV": -4.09, "least_direct_gap_slope_with_log_volume_eV": -4.09, "hydrostatic_bulk_modulus_GPa": 134}, "ground_state": {"method": "r²SCAN", "program": "dft", "energy_above_hull_meV_per_atom": 21, "band_gap_eV": 1.5, "band_gap_with_spin_orbit_eV": 1.5, "magnetic_order": "none"}, "notes_on_the_results": {"notes": ["With 2% less and more volume (steps of 0.02 in ln V), and the shape and atoms relaxed, the pressure changes by +2.78 and −2.56 GPa, which is a bulk modulus of 134 GPa. Each 1% of volume changes a by 0.37% and c by 0.27%.", "The r²SCAN gap changes by +82 meV when squeezed and by −82 meV when stretched, so dE/d ln V is −4.09 eV and dE/dP is 30.6 meV per GPa.", "The gap stays direct, so the least direct gap has nearly the same slope.", "The remaining notes are on the crystal's structure and ground state.", "The crystal lies 21 meV per atom above another structure of this formula, one from the Materials Project in space group Pna2_1."]}, "run_times": {"this_property": ["r²SCAN relaxation in a fixed cell, 5 runs (8 atoms, 400 k-points): from 9 s (1 step) to 28 s (3 steps) on 4 vCPUs (AMD EPYC), summing to 88 s.", "r²SCAN single point with band energies, 3 runs (8 atoms, 75 k-points): from 10 s (bands at 40 k-points) to 13 s (bands at 39 k-points) on 4 vCPUs (AMD EPYC), summing to 35 s.", "Together these used 8.2 vCPU-minutes."]}}